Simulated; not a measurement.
{"formula": "CuAlBr4", "space_group": "P-42c", "property": "point defect", "of": {"defect": "Br vacancy"}, "method": {"name": "DD-RSH-CAM supercell at one k-point, with the atoms held where r²SCAN+rVV10 left them after a search in PBEsol, and corrected for its size", "program": "VASP 6.6.1, with our DFT code for the band gap and the permittivities, and pydefect 0.10.1 for the correction", "known_error": "Seven anion vacancies' levels were 0.2 eV from measured ones on average."}, "notes": ["Charges from +1 to −1 were calculated, in a supercell of 48 atoms whose images lie 11.2 Å apart. There, at one mean-value k-point, away from Γ, VASP relaxed seven defect structures with PBEsol, and then, with r²SCAN+rVV10, the best at each charge that the defect held. A relaxation stops, often at its first step in the second functional, once it is predicted to gain under 4 meV more in the first or 8 meV in the second, and that gain is counted. One that runs out of steps may have up to 50 meV left. The size correction (after Kumagai and Oba) uses a static permittivity of 4.6 to 5.6 by axis.", "Only the nearest neighbours are listed, so longer bonds may be left out.", "The remaining notes are on the crystal's structure and ground state.", "r²SCAN+rVV10 puts Cu's and Ag's filled d levels too high, so such a compound's gap is typically 1 to 2 eV too narrow, and can close."], "caution": "Some of these results are doubtful; see the notes after them.", "structure": {"cell": {"a": 5.617, "c": 10.573}, "sites": [["Cu", "2e", 0, 0, 0], ["Al", "2b", 0.5, 0, 0.25], ["Br", "8n", 0.2479, 0.265, 0.6267]], "relaxed_in": "r²SCAN+rVV10", "starting_structure": "a measured one from the Crystallography Open Database"}, "values": {"host_band_gap_eV": 6.12, "stable_charges": [1, 0, -1], "transition_levels": [{"charges": "+1/0", "above_valence_band_eV": 3.28, "below_conduction_band_eV": 2.83}, {"charges": "0/-1", "above_valence_band_eV": 3.35, "below_conduction_band_eV": 2.77}]}, "ground_state": {"method": "r²SCAN+rVV10", "program": "our DFT code", "energy_above_hull_meV_per_atom": 0, "magnetic_order": "none"}, "notes_on_the_results": {"notes": ["VASP then ran DD-RSH-CAM on three of the defect's structures and on the perfect cell, with the atoms held. Those are the states that were stable in r²SCAN or might become so, and the hybrid hasn't tested any other charge. The valence-band top is the perfect cell's highest level, moved by r²SCAN's step from its k-point to the true top, and the gap of 6.1 eV is DD-RSH-CAM's by our DFT code. DD-RSH-CAM's share of exact exchange falls from 100% at short range to 28% at long range, which is the inverse of the crystal's electronic permittivity, and is half way between at 0.4 Å. In our tests DD-RSH-CAM gives Cu₂O its measured gap, but makes those of CuCl, CuBr and CuI 0.5 to 0.8 eV too wide.", "As the Fermi level rises through the gap, the defect's charge goes from +1 to 0, then −1. (+1/0) lies 3.28 eV above the valence-band top and 2.83 eV below the conduction-band bottom. (0/−1) lies 3.35 eV above the valence-band top and 2.77 eV below the conduction-band bottom.", "Counting from the valence-band top, the study from r²SCAN+rVV10's energies, in HSE06's gap of 4.0 eV, has (+1/−1) at 1.86 eV. That puts (+1/−1) 2.12 eV below HSE06's conduction-band bottom.", "At a charge of +1, one Al atom nearby moves 1.3 Å away from the site, and then has 3 Br at 2.28 Å and 1 Cu at 2.60 Å. At a charge of 0, with one unpaired electron and 61% of the atoms' spin on one Al and one Cu, its nearest Al (at first 2.32 Å away) moves about 0.25 Å inwards, and its nearest Cu (at first 2.44 Å away) moves about 0.55 Å inwards. At a charge of −1, one Cu atom nearby moves 1.0 Å towards the site, and then has 1 Al at 2.32 Å and 3 Br at 2.57 to 2.82 Å.", "At a charge of 0, DD-RSH-CAM leaves a force of 1.1 eV/Å, net of any in the perfect cell, on an atom, so that state might gain up to some tenths of an eV by relaxing.", "The charge 0 is stable by only 0.04 eV, which is within this method's error, so it may not be stable at all."]}, "run_times": {"this_property": ["Our DFT code, r²SCAN DFPT permittivity and Born charges with their ground state (12 atoms, 75 k-points, further k-points of its own for the field's response): 14 s on 16 vCPUs (AMD EPYC).", "Our DFT code, RPA@r²SCAN dielectric matrix at one q-point with its ground state (12 atoms, 2 k-points, 1,392 empty bands, 150 eV screening cutoff): 35 s on 16 vCPUs (AMD EPYC).", "Our DFT code, DD-RSH-CAM single point (12 atoms, 32 k-points): 49 s on 16 vCPUs (Intel Xeon).", "Our DFT code, DD-RSH-CAM's screened stand-in single point with band energies (12 atoms, 32 k-points, bands at 1 k-point): 55 s on 16 vCPUs (Intel Xeon).", "Our DFT code, r²SCAN single point, 2 runs (12 atoms): 8 s (36 k-points) and 15 s (128 k-points) on 4 vCPUs (AMD EPYC).", "Our DFT code, r²SCAN single point with band energies, 3 runs (12 atoms): from 6 s (36 k-points, bands at 6 k-points) to 17 s (36 k-points, bands at 43 k-points) on 4 vCPUs (AMD EPYC), summing to 37 s.", "Our DFT code, HSE06 single point with band energies (12 atoms, 32 k-points, bands at 1 k-point): 52 s on 16 vCPUs (AMD EPYC).", "Our DFT code, r²SCAN DFPT Γ-point phonons, permittivity and Born charges with their ground state (12 atoms, 75 k-points, further k-points of its own for the field's response): 38 s on 16 vCPUs (AMD EPYC).", "pydefect, finite-size charge corrections, 8 runs: 2 to 3 s each on 4 vCPUs (AMD EPYC), summing to 18 s.", "Its runs, timed or not, include those on the perfect crystal, and the semilocal search for the defect's structures."]}}